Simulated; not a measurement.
{"material": "amorphous Sr₄₀Al₃₀Si₃₀ oxide", "nominal_atomic_percent": {"Al": 12.24, "O": 59.18, "Si": 12.24, "Sr": 16.33}, "how_its_cells_were_made": "The learned potential PET-MAD-S 1.6 cooled 6 melts of about 98 atoms (starting temperature 3500 to 4200 K) at 78 to 93 K/ps, with its pressure corrected to DFT's, to 45% of their starting temperature, and then to 300 K in a few ps. VASP, in r²SCAN+rVV10 without spin, then relaxed each glass's atoms and volume at 0 K. Springs kept the hot anions from pairing. So fast a quench leaves more disorder than a real glass has, and the composition may really crystallise or unmix.", "cells": 6, "density": {"method": "The volume that VASP's r²SCAN+rVV10 gave after the learned potential's quench.", "known_error": "It was 4% from the measured density (root mean square) in 45 oxide glasses and dense films.", "g_per_cm3": 3.49}, "thermal_conductivity": {"method": "Calculated by the harmonic theory of Allen and Feldman, in r²SCAN+rVV10 without spin, by our plane-wave PAW DFT code. That relaxed each cell's atoms again at its volume, to 0.003 eV/Å, and found its force constants by perturbation theory, at 500 eV and Γ. They were interpolated to 4×4×4 wavevectors, with the long-ranged forces of the Born charges. A mode's diffusivity sums its couplings to the others by the heat flux, and we gave that sum's delta function a Gaussian's standard deviation of 1.2 to 1.3 meV, which is four spacings of the lower half of the modes. The modes have Bose–Einstein statistics, and the structure is frozen at every temperature. Anharmonicity, the long free paths of sound waves, any electrons' heat and a film's interfaces are left out.", "known_error": "It usually reads low, and it failed its check on films. For about 55 bulk oxide glasses at room temperature, it gave a median 0.8 of the measured value, and 0.65 to 1.1 for eight in ten. About a quarter of those were measured as diffusivities, which we multiplied by our own heat capacities. For 19 oxide and nitride films the median was 0.8 too, but that range was 0.5 to 1.6, and it predicted the changes between one laboratory's films no better than assuming none. In–Zn and In–Ga–Zn oxides read 0.45 to 0.75, and no oxide of Hf or Zr could be checked. Other temperatures are nearly unchecked, and the cold values can be much lower still, as Si₃N₄'s was at 100 K.", "numerical_tests": "In tests on three to fourteen oxide cells each, other k-points, a higher cutoff or HSE06 moved the value at 300 K by under 2%. Twice the atoms moved Al₂O₃'s by 2%, and SiO₂'s by −1 ± 8%. VASP's force constants, with our own sum, agreed within 3% in two cells.", "cautions": ["Some of these results are doubtful; see the notes after them."], "at_300_k_w_per_m_k": 0.662, "its_standard_error_over_the_cells": 0.02, "by_cell_at_300_k_w_per_m_k": {"1": 0.694, "2": 0.608, "3": 0.706, "4": 0.63, "5": 0.62, "6": 0.714}, "thermal_diffusivity_at_300_k_mm2_per_s": 0.334, "by_temperature_w_per_m_k": {"100 K": 0.378, "150 K": 0.493, "200 K": 0.569, "250 K": 0.623, "300 K": 0.662, "400 K": 0.714, "500 K": 0.744, "600 K": 0.764}, "notes_on_the_results": {"cautions": ["In cell 3, some interpolated modes away from Γ are imaginary, and are left out."]}}, "minimum_thermal_conductivity": {"method": "Cahill and Pohl's formula, for comparison, with the speeds of sound from Voigt's averages of VASP's r²SCAN+rVV10 elastic constants. For those a learned potential proposed how the ions follow a strain.", "known_error": "For about 75 oxides and nitrides, the value at 300 K was a median 1.0 times the measured one, and 0.7 to 1.6 for eight in ten. Such cells' Young's moduli average about a fifth under the measured ones, so the speeds are probably a tenth low.", "longitudinal_and_transverse_speeds_km_per_s": [5.25, 2.76], "at_300_k_w_per_m_k": 0.9, "at_high_temperature_w_per_m_k": 1.0}, "thermodynamics": {"method": "Our harmonic sums over the same r²SCAN+rVV10 modes of our DFT code, at constant volume.", "known_error": "They weren't checked against measurements. They leave out anharmonicity, expansion, the glass transition and the configurational entropy.", "heat_capacity_j_per_g_k": {"100 K": 0.245, "150 K": 0.356, "200 K": 0.443, "250 K": 0.512, "300 K": 0.567, "400 K": 0.644, "500 K": 0.693, "600 K": 0.725}, "vibrational_entropy_at_300_k_j_per_k_and_mole_of_atoms": 18.8, "zero_point_energy_mev_per_atom": 81.1}, "vibrations": {"method": "Our sums over the same harmonic r²SCAN+rVV10 modes and Allen–Feldman diffusivities of our DFT code, with the cells pooled. A participation ratio is 1 where all atoms share a mode's energy equally.", "known_error": "They weren't checked against measurements. In four cells of various glasses, VASP's wavenumbers agreed within about 5 cm⁻¹ (root mean square). So small a cell describes the lowest band poorly, and overstates a localised mode's participation ratio.", "columns": ["per cent of the modes", "their mean diffusivity in mm²/s", "per cent of the conductivity at 300 K", "their mean participation ratio at Γ", "per cent of the infrared intensity at Γ, by the Born charges of every cell"], "by_wavenumber_per_cm": {"0 to 100": [9.6, 0.601, 24.8, 0.21, 1.1], "100 to 200": [18.3, 0.425, 32.1, 0.34, 5.5], "200 to 300": [14.2, 0.301, 16.5, 0.43, 6.0], "300 to 400": [11.8, 0.265, 10.7, 0.36, 6.5], "400 to 500": [11.0, 0.241, 7.9, 0.37, 10.9], "500 to 600": [7.0, 0.164, 2.9, 0.28, 5.4], "600 to 700": [6.0, 0.169, 2.1, 0.23, 8.1], "700 to 800": [4.7, 0.109, 0.9, 0.16, 8.1], "800 to 900": [5.6, 0.091, 0.6, 0.09, 17.6], "900 to 1000": [7.1, 0.149, 1.0, 0.14, 19.3], "1000 to 1100": [3.9, 0.172, 0.5, 0.09, 9.6], "1100 to 1200": [0.6, 0.102, 0.0, 0.04, 1.6], "1200 to 1300": [0.1, 0.024, 0.0, 0.02, 0.3]}}, "dielectric_response": {"method": "Perturbation theory in r²SCAN+rVV10 by our DFT code, on a shifted 2×2×2 mesh, with the ions' part from the harmonic modes at Γ. One soft mode can dominate that part in a cell, so these are medians over every cell.", "known_error": "These weren't themselves checked against measurements. In 356 oxide cells both constants were a median 2% above those of a method in VASP, whose static constant erred by about 25% against measured oxides. That one was 1.6 to 1.8 times too high for five of nine films with much La or Zr, and only 0.4 to 0.6 of the four highest measured constants, those of Nb₂O₅, SrTa₂O₆, LaLuO₃ and a bismuth borate.", "electronic_dielectric_constant": 2.7, "static_dielectric_constant": 8.72, "mean_born_charges_e": {"Al": 2.56, "O": -1.8, "Si": 2.93, "Sr": 2.41}}, "run_times": ["r²SCAN+rVV10 relaxation, perturbation theory with a field and Allen–Feldman sums in our DFT code, 6 runs (98 atoms): 393 to 522 s each on 16 vCPUs (AMD EPYC)."]}